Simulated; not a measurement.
{"subject": "A step of wet etching: the Si–N bond of Si(OH)₃–NHSiH₃, attacked in water by HF with HCl, with 3 further water molecules", "context": "The cluster is a free molecule that stands for one site of silicon nitride, with no lattice to hold it. The etchant is met in HF–HCl cleans. Clusters and etchants are crossed systematically, so this needn't be a workable etch, and one step's rate isn't a film's etch rate.", "cluster_smiles": "O[Si:1](O)(O)[NH:2][SiH3]", "etchant_smiles": "[FH:3].Cl", "numbered_atoms": "1 is the centre, 2 leaves it, and 3 or an atom like it attacks. Protons on N, O, S and halogens are free to move, so the names are of the starting forms.", "total_charge": 0, "method": {"search": "A learned potential (OrbMol-v2), with a correction for the solvent that we fitted to DFT, searched at random for the complexes, intermediates and saddles, with protons passing directly or by way of the other molecules. It kept only paths on which the named etchant breaks the named bond, though a water may bind the centre too, and which leave the cluster's other bonds whole. So an attack by another of the molecules, on another bond or on a capping group may be faster. Most of that search ran on a quicker network that we taught to copy the potential, which then refined the lowest. All structures are closed shells, so no path by way of radicals, or of the solid's own electrons and holes, was searched.", "structures_and_vibrations": "B3LYP-D4 in PySCF, in a C-PCM continuum of water with SMD's radii (but at least 2 Å for metals), then converged the lowest candidates, followed each saddle downhill to both its ends by relaxations in short steps, and gave the vibrations, by differences of its forces. Its basis is def2-SVP on H to F, and def2-TZVP on heavier atoms without the main groups' f functions, with diffuse functions on N, chalcogens and halogens. Every structure, vibration and energy here is from DFT or beyond. ", "energies": "Final energies are single points by PySCF, in the def2-TZVPD basis with density fitting, in SMD's continuum of water at 25 °C, with SMD18's radii for Br and I and at least 2 Å for each metal. Elements past Kr have def2's scalar-relativistic core potentials, and there is no other relativity, no spin–orbit coupling and no counterpoise correction. The second continuum is C-PCM, with 1.2 times the van der Waals radii (1.32 Å for H, and at least 2.4 Å for metals) and no surface tensions. The values in a vacuum are on the same structures. There most ions with two or more negative charges don't bind their last electrons, which only the basis holds in. CCSD(T) is a composite estimate of its basis limit in a vacuum, with ωB97M-V's solvation energy added: Hartree–Fock in quadruple zeta, MP2's correlation extrapolated from triple and quadruple zeta (both by PySCF), and Psi4's DLPNO-CCSD(T) less its local MP2 in triple zeta, with its normal cut-offs, but for a tight one on pairs and looser ones on triples. The bases are jun-cc-pV(n+d)Z for H, B to F and Al to Cl, cc-pwCVnZ for the d block, and aug-cc-pwCVnZ less its highest diffuse shell for the heavier p block, with core potentials from Cu on. The d block's outer cores and the heavier p block's d shells are correlated, and other cores are frozen. On 14 small reactions of ours, the local approximation was 0.014 eV (0.6% of their mean size) from canonical CCSD(T) on average, and at most 0.04 eV (3%), and bound every complex a little too weakly. ωB97M-V was repeated in def2-QZVPPD, as a check of the basis. Psi4 repeated ωB97M-V as a second code, with PCMSolver's IEF-PCM on the same spheres, in the median of five tilings. It began from PySCF's orbitals in a small basis, and took from PySCF SMD's surface tensions and any core potentials' integrals.", "charges_and_bond_orders": "Charges, Wiberg's bond orders (both in intrinsic atomic orbitals) and frontier levels are ωB97M-V's in SMD. Atoms are numbered by their lines in that point's own structure, and angles are in degrees.", "free_energies": "A free energy adds to each method's energy the zero-point and thermal terms of a rigid rotor and harmonic oscillator, with Grimme's free-rotor entropy for soft modes, at 1 mol/L. Each state is the lowest arrangement that was found for it, with no symmetry number or entropy of conformers, so values are for one bond. Changes of conformer and of hydrogen bonds, the moves of protons away from an intermediate's centre or within the reactants' and products' complexes, and a metal's uptake of water are all taken to be fast.", "barriers_and_rates": "The barrier is the largest rise in free energy along the path, from the separate reactants, their complex, or any intermediate that is reached before that rise's top. B3LYP-D4, with estimated thermal terms, judges which minima off the path are so reached. But where such a minimum seemed deep enough to raise the barrier, and its way in lay within about 30 kJ/mol of that top, ωB97M-V at 25 °C settles it for all methods. Every method's barrier is along the path that is lowest by ωB97M-V, which needn't be its own lowest. Rates are Eyring's, with no tunnelling or recrossing. The continuum is that of pure water at 25 °C at every temperature, which is a rough stand-in for a hot or concentrated bath, and its own entropy is counted in the energy. Bringing molecules together costs a gas's entropy here, so a barrier from the separate reactants probably grows too fast with temperature, by roughly 15 kJ/mol in 100 K, and these rates give no reliable activation energy."}, "known_errors": "These calculations missed their check against measurements, in every method. On 31 measured rates of molecules in water, ωB97M-V's barriers are 13 kJ/mol (17%) off on average, which is over a hundredfold in rate. It orders 49 of 53 clearly different pairs of molecules' rates rightly, but its differences are about as far off as the measured ones are large. Against 19 etch rates of Si, Ge and their compounds, each taken as one site's barrier, it's 27 kJ/mol (30%) off, and orders only 16 of 21 clear pairs rightly, so it doesn't predict selectivities. Its 22 activation energies are 30 kJ/mol (51%) too low on average. No molecule tested an oxidation, fluoride's attack on Si, or any bond of Si or Ge but Si–O, and nothing tested HfO₂, ZrO₂, a low-k film or any III–V compound but AlN. For Si–N bonds, ωB97M-V's barriers are 38 kJ/mol (40%) too low on average against six etch rates of silicon nitride, and they wrongly make it faster than silica in dilute HF. In our own tests, three new searches in place of the one, with an earlier and less thorough way of following them up, moved 102 barriers by 4 kJ/mol (6%) on average, 13 of them by over 10, and by at most 26. Converging and vibrating the structures again in a triple-zeta basis on every atom moved 21 smaller cases' barriers by 1.2 kJ/mol (1.4%) on average, and by at most 4. The forces leave out the grid's response. Adding it, on a finer grid, moved 34 structures' free energies by 0.3 kJ/mol on average (0.4% of a typical barrier), and by at most 3.", "separate_reactants": {"about": "The zero of every level is the cluster alone at 1 mol/L, and the etchant together with its waters at 1 mol/L, each in the continuum. That leaves out the coming together of Cl⁻, H₃O⁺ and HF from a dilute bath, whose free energy is +45 kJ/mol by ωB97M-V at 1 mol/L, from three waters round each.", "cluster": {"centre": "Si2", "centre's_charge": 1.91, "centre's_neighbours": [{"atoms": "Si2–N5", "group": "NH(Si), which leaves", "length_ang": 1.702, "bond_order": 0.78, "charge": -1.22, "hydrogen_bonds_accepted": 0}, {"atoms": "Si2–O1", "group": "OH", "length_ang": 1.643, "bond_order": 0.74, "charge": -0.91, "hydrogen_bonds_accepted": 0, "angle_from_the_leaving_atom": 114}, {"atoms": "Si2–O3", "group": "OH", "length_ang": 1.643, "bond_order": 0.74, "charge": -0.91, "hydrogen_bonds_accepted": 0, "angle_from_the_leaving_atom": 103}, {"atoms": "Si2–O4", "group": "OH", "length_ang": 1.643, "bond_order": 0.74, "charge": -0.91, "hydrogen_bonds_accepted": 0, "angle_from_the_leaving_atom": 115}], "highest_filled_eV": -9.897, "lowest_empty_eV": 0.642}, "etchant_with_its_waters": {"molecules": "Cl⁻ + HF + H₃O⁺ + 2 H₂O", "highest_filled_eV": -9.801, "imaginary_modes_counted_as_real_per_cm": ["38i"]}}, "mechanism": "associative: the centre takes a new group, and the bond breaks afterwards", "lowest_path_found": [{"point": "the reactants' complex", "molecules": "Si₂H₈NO₃⁺ + HF + Cl⁻ + 3 H₂O", "free_energy_at_25_C_kJ_per_mol": {"ωB97M-V": 4.6, "PBE0-D3(BJ)": -0.7, "r²SCAN-D4": 2.0, "LC-ωPBE-D3(BJ)": 4.1, "ωB97M-V in C-PCM": -0.5}, "energy_without_thermal_terms_by_ωB97M-V_kJ_per_mol": -61.6, "centre": "Si2", "centre's_charge": 1.94, "centre's_neighbours": [{"atoms": "Si2–N5", "group": "NH₂(Si), which leaves", "length_ang": 1.837, "bond_order": 0.53, "charge": -0.97, "hydrogen_bonds_accepted": 0}, {"atoms": "Si2–O1", "group": "OH", "length_ang": 1.622, "bond_order": 0.78, "charge": -0.91, "hydrogen_bonds_accepted": 0, "angle_from_the_leaving_atom": 106}, {"atoms": "Si2–O3", "group": "OH", "length_ang": 1.603, "bond_order": 0.83, "charge": -0.93, "hydrogen_bonds_accepted": 0, "angle_from_the_leaving_atom": 106}, {"atoms": "Si2–O4", "group": "OH", "length_ang": 1.605, "bond_order": 0.83, "charge": -0.92, "hydrogen_bonds_accepted": 0, "angle_from_the_leaving_atom": 107}], "imaginary_modes_counted_as_real_per_cm": ["10i"]}, {"point": "saddle 1", "what": "Between the two ends of its descents, Si2–F7 forms and H19 moves from F7 to O9.", "unstable_mode_per_cm": "211i", "that_mode_mostly_changes": ["Si2–F7", "F7–H19", "O9–H19"], "free_energy_at_25_C_kJ_per_mol": {"ωB97M-V": 21.1, "PBE0-D3(BJ)": 26.4, "r²SCAN-D4": 21.7, "LC-ωPBE-D3(BJ)": 26.5, "ωB97M-V in C-PCM": 16.9}, "energy_without_thermal_terms_by_ωB97M-V_kJ_per_mol": -53.3, "centre": "Si2", "centre's_charge": 1.9, "centre's_neighbours": [{"atoms": "Si2–N5", "group": "NH₂(Si), which leaves", "length_ang": 1.884, "bond_order": 0.49, "charge": -0.95, "hydrogen_bonds_accepted": 0}, {"atoms": "Si2–O1", "group": "OH", "length_ang": 1.622, "bond_order": 0.77, "charge": -0.91, "hydrogen_bonds_accepted": 0, "angle_from_the_leaving_atom": 96}, {"atoms": "Si2–O3", "group": "OH", "length_ang": 1.617, "bond_order": 0.79, "charge": -0.93, "hydrogen_bonds_accepted": 0, "angle_from_the_leaving_atom": 100}, {"atoms": "Si2–O4", "group": "OH", "length_ang": 1.63, "bond_order": 0.78, "charge": -0.9, "hydrogen_bonds_accepted": 0, "angle_from_the_leaving_atom": 94}, {"atoms": "Si2–F7", "group": "F", "length_ang": 2.328, "bond_order": 0.17, "charge": -0.61, "hydrogen_bonds_accepted": 1, "angle_from_the_leaving_atom": 172}], "other_changing_bonds": [{"atoms": "F7–H19", "length_ang": 1.201, "bond_order": 0.35}, {"atoms": "O9–H19", "length_ang": 1.15, "bond_order": 0.48}]}, {"point": "intermediate 1", "what": "an adduct", "molecules": "Si₂H₈NO₃F + Cl⁻ + H₃O⁺ + 2 H₂O", "free_energy_at_25_C_kJ_per_mol": {"ωB97M-V": -25.4, "PBE0-D3(BJ)": -19.5, "r²SCAN-D4": -22.9, "LC-ωPBE-D3(BJ)": -20.7, "ωB97M-V in C-PCM": -23.6}, "energy_without_thermal_terms_by_ωB97M-V_kJ_per_mol": -116.0, "centre": "Si2", "centre's_charge": 1.91, "centre's_neighbours": [{"atoms": "Si2–N5", "group": "NH₂(Si), which leaves", "length_ang": 1.959, "bond_order": 0.43, "charge": -0.94, "hydrogen_bonds_accepted": 0}, {"atoms": "Si2–O1", "group": "OH", "length_ang": 1.688, "bond_order": 0.65, "charge": -0.86, "hydrogen_bonds_accepted": 1, "angle_from_the_leaving_atom": 87}, {"atoms": "Si2–O3", "group": "OH", "length_ang": 1.662, "bond_order": 0.73, "charge": -0.91, "hydrogen_bonds_accepted": 0, "angle_from_the_leaving_atom": 86}, {"atoms": "Si2–O4", "group": "OH", "length_ang": 1.674, "bond_order": 0.69, "charge": -0.89, "hydrogen_bonds_accepted": 1, "angle_from_the_leaving_atom": 88}, {"atoms": "Si2–F7", "group": "F", "length_ang": 1.703, "bond_order": 0.52, "charge": -0.64, "hydrogen_bonds_accepted": 0, "angle_from_the_leaving_atom": 179}]}, {"point": "saddle 2", "what": "Between the two ends of its descents, Si2–N5 breaks.", "unstable_mode_per_cm": "152i", "that_mode_mostly_changes": ["Si2–N5"], "free_energy_at_25_C_kJ_per_mol": {"ωB97M-V": -10.0, "PBE0-D3(BJ)": -4.3, "r²SCAN-D4": -9.2, "LC-ωPBE-D3(BJ)": -1.7, "ωB97M-V in C-PCM": -3.4}, "energy_without_thermal_terms_by_ωB97M-V_kJ_per_mol": -89.8, "centre": "Si2", "centre's_charge": 1.95, "centre's_neighbours": [{"atoms": "Si2–N5", "group": "NH₂(Si), which leaves", "length_ang": 2.42, "bond_order": 0.21, "charge": -0.98, "hydrogen_bonds_accepted": 0}, {"atoms": "Si2–O1", "group": "OH", "length_ang": 1.657, "bond_order": 0.71, "charge": -0.88, "hydrogen_bonds_accepted": 1, "angle_from_the_leaving_atom": 79}, {"atoms": "Si2–O3", "group": "OH", "length_ang": 1.649, "bond_order": 0.71, "charge": -0.89, "hydrogen_bonds_accepted": 1, "angle_from_the_leaving_atom": 83}, {"atoms": "Si2–O4", "group": "OH", "length_ang": 1.636, "bond_order": 0.77, "charge": -0.89, "hydrogen_bonds_accepted": 0, "angle_from_the_leaving_atom": 86}, {"atoms": "Si2–F7", "group": "F", "length_ang": 1.646, "bond_order": 0.57, "charge": -0.62, "hydrogen_bonds_accepted": 0, "angle_from_the_leaving_atom": 177}]}, {"point": "the products' complex", "molecules": "SiH₃O₃F + SiH₆N⁺ + Cl⁻ + 3 H₂O", "free_energy_at_25_C_kJ_per_mol": {"ωB97M-V": -78.7, "PBE0-D3(BJ)": -77.1, "r²SCAN-D4": -77.5, "LC-ωPBE-D3(BJ)": -72.0, "ωB97M-V in C-PCM": -87.6}, "energy_without_thermal_terms_by_ωB97M-V_kJ_per_mol": -150.2, "centre": "Si2", "centre's_charge": 2.0, "centre's_neighbours": [{"atoms": "Si2–N5", "group": "NH₃(Si), which leaves", "length_ang": 3.885, "bond_order": 0, "charge": -0.79, "hydrogen_bonds_accepted": 0}, {"atoms": "Si2–O1", "group": "OH", "length_ang": 1.615, "bond_order": 0.8, "charge": -0.94, "hydrogen_bonds_accepted": 0}, {"atoms": "Si2–O3", "group": "OH", "length_ang": 1.621, "bond_order": 0.79, "charge": -0.94, "hydrogen_bonds_accepted": 0}, {"atoms": "Si2–O4", "group": "OH", "length_ang": 1.631, "bond_order": 0.75, "charge": -0.92, "hydrogen_bonds_accepted": 1}, {"atoms": "Si2–F7", "group": "F", "length_ang": 1.612, "bond_order": 0.61, "charge": -0.59, "hydrogen_bonds_accepted": 0}]}], "barrier": {"at_25_C_kJ_per_mol": {"ωB97M-V": 21.1, "PBE0-D3(BJ)": 27.1, "r²SCAN-D4": 21.7, "LC-ωPBE-D3(BJ)": 26.5, "ωB97M-V in C-PCM": 20.2}, "range_over_the_methods_kJ_per_mol": 6.9, "that_range_as_percent_of_ωB97M-V's_barrier": 33, "by_ωB97M-V_it_runs": "from the separate reactants to saddle 1", "its_parts_by_ωB97M-V_kJ_per_mol": {"energy_in_a_vacuum": -82.3, "the_continuum": 29.0, "zero_point_energy": 17.9, "thermal_enthalpy": -1.8, "minus_T_times_entropy": 58.3}, "the_same_rise_by_the_structures'_B3LYP-D4_kJ_per_mol": 27.1, "the_same_rise_in_repeats_kJ_per_mol": {"ωB97M-V/def2-QZVPPD": 23.4, "ωB97M-V by Psi4": 21.0}}, "rates": [{"celsius": 25, "barrier_by_ωB97M-V_kJ_per_mol": 21.1, "log10_of_the_rate_per_second_with_1_mol_per_L_of_etchant_with_its_parts_together": {"ωB97M-V": 9.1, "PBE0-D3(BJ)": 8.0, "r²SCAN-D4": 9.0, "LC-ωPBE-D3(BJ)": 8.1, "ωB97M-V in C-PCM": 9.2}}, {"celsius": 80, "barrier_by_ωB97M-V_kJ_per_mol": 31.9, "log10_of_the_rate_per_second_with_1_mol_per_L_of_etchant_with_its_parts_together": {"ωB97M-V": 8.2, "PBE0-D3(BJ)": 7.4, "r²SCAN-D4": 8.1, "LC-ωPBE-D3(BJ)": 7.3, "ωB97M-V in C-PCM": 8.8}}], "net_reaction": {"about": "That bond's reaction with the neutral reagent, between separate molecules in the continuum with no explicit water, each at 1 mol/L but for water, which is pure. Against eight measured equilibria, ωB97M-V's net reactions are 28 kJ/mol (109%) too favourable for the four in which HF replaces a borate's OH, and 6 (47%) off on average for the rest. Against the NBS tables (Wagman et al., J. Phys. Chem. Ref. Data 11, Suppl. 2, 1982), ωB97M-V in SMD hydrates a lone HF 14 kJ/mol (43%) too weakly, and a water 4 kJ/mol (16%) too strongly, which by itself makes the side with HF too high.", "smiles": "F + O[Si](O)(O)N[SiH3] >> N[SiH3] + O[Si](O)(O)F", "free_energy_at_25_C_kJ_per_mol": {"ωB97M-V": -71.6, "PBE0-D3(BJ)": -68.0, "r²SCAN-D4": -76.7, "LC-ωPBE-D3(BJ)": -66.6, "CCSD(T)": -71.5, "ωB97M-V in C-PCM": -73.3}, "energy_without_thermal_terms_by_ωB97M-V_kJ_per_mol": -62.4}, "other_saddles_or_held_points": {"about": "These are the structures' own B3LYP-D4 energies, with no thermal terms, above the reactants' complex. None is on the paths above.", "list": [{"between": ["intermediate 1", "an adduct"], "is_a_saddle": true, "energy_kJ_per_mol": -1.8, "changing_bonds_ang": ["O–H 1.18", "O–H 1.23"]}, {"between": ["the products' complex", "an adduct"], "is_a_saddle": true, "energy_kJ_per_mol": 17.0, "changing_bonds_ang": ["Si–N 2.38", "O–H 1.48", "O–H 1.05"]}]}, "starts_in_the_search": 10550, "series": ["Si–NHSiH₃, with NH₂ or OH on the centre, in which what changes is the number of OH groups on the centre", "Si–NHSiH₃, with OH or F on the centre, in which what changes is the number of F groups on the centre", "Si(OH)–NHSiH₃, with OH or NHSiH₃ on the centre, in which what changes is the number of NHSiH₃ groups on the centre", "Si(OH)₃ bound to N, in which what changes is the group that leaves", "Si(OH)₃ bound to SiH₃ through a bridge, in which what changes is the bridge", "Si(OH)₃–NHSiH₃ with each etchant"], "structures_ang": {"the separate cluster": ["O 0.000 -0.064 -2.437", "Si -0.489 0.270 -0.905", "O 0.130 1.678 -0.326", "O -2.114 0.338 -1.137", "N 0.019 -0.865 0.258", "Si 0.918 -0.615 1.723", "H 0.947 -0.204 -2.588", "H -0.049 2.507 -0.793", "H -2.675 0.465 -0.358", "H -0.240 -1.836 0.075", "H 2.266 -0.049 1.460", "H 1.068 -1.937 2.377", "H 0.219 0.311 2.650"], "the reactants' complex": ["O -0.067 -2.850 2.011", "Si 0.068 -1.315 1.506", "O 1.360 -1.251 0.561", "O -0.069 -0.295 2.737", "N -1.378 -1.031 0.408", "Si -1.492 -1.975 -1.167", "F 0.595 2.200 2.755", "Cl -1.858 1.795 -0.903", "O 0.730 2.749 0.470", "O 2.122 0.852 -0.816", "O 0.492 1.146 -2.925", "H -0.643 -3.074 2.759", "H 1.661 -0.447 0.041", "H 0.187 0.669 2.728", "H -2.238 -1.194 0.956", "H -2.834 -1.691 -1.707", "H -1.317 -3.393 -0.807", "H -0.409 -1.469 -2.023", "H 0.661 2.472 1.686", "H -1.453 -0.013 0.132", "H 1.365 2.113 0.041", "H -0.147 2.528 0.056", "H 1.618 0.907 -1.676", "H 3.064 0.923 -1.037", "H 0.300 0.317 -3.391", "H -0.318 1.329 -2.395"], "saddle 1": ["O -1.668 -0.479 0.493", "Si -0.332 -0.611 1.403", "O 1.098 -0.290 0.719", "O -0.423 -0.503 3.027", "N -0.275 -2.494 1.398", "Si -0.669 -3.295 -0.201", "F -0.521 1.688 1.721", "Cl -1.847 1.244 -2.077", "O -0.349 3.093 -0.155", "O 2.102 2.865 -1.053", "O 1.169 0.419 -1.864", "H -1.745 0.159 -0.260", "H 1.150 -0.044 -0.244", "H -0.472 0.408 3.359", "H 0.659 -2.789 1.717", "H -0.059 -4.638 -0.143", "H -0.059 -2.464 -1.254", "H -2.137 -3.362 -0.288", "H -0.414 2.421 0.776", "H -0.914 -2.857 2.121", "H 0.608 3.085 -0.486", "H -0.874 2.611 -0.854", "H 2.322 3.476 -1.773", "H 1.944 1.992 -1.485", "H 1.477 -0.243 -2.502", "H 0.227 0.608 -2.096"], "intermediate 1": ["O 0.752 -0.802 1.388", "Si 1.693 0.538 0.974", "O 3.248 0.353 0.418", "O 0.925 2.023 0.890", "N 1.124 0.229 -0.875", "Si 1.187 -1.462 -1.516", "F 2.192 0.772 2.586", "Cl -1.746 0.848 -2.505", "O -1.883 -0.537 1.237", "O -1.830 1.878 0.456", "O -2.819 -1.571 -0.900", "H 0.884 -1.110 2.298", "H 3.930 0.423 1.102", "H 1.043 2.575 1.679", "H 0.166 0.576 -1.052", "H -0.064 -2.136 -1.138", "H 2.369 -2.132 -0.941", "H 1.315 -1.366 -2.987", "H -1.888 1.707 -0.516", "H 1.713 0.835 -1.459", "H -0.897 -0.739 1.282", "H -1.928 0.474 0.983", "H -3.790 -1.568 -0.908", "H -0.875 2.070 0.606", "H -2.548 -0.845 -1.521", "H -2.273 -1.032 0.418"], "saddle 2": ["O -2.219 0.039 0.174", "Si -1.306 0.786 1.337", "O -0.110 1.774 0.775", "O -1.148 0.147 2.834", "N 0.218 -0.950 0.616", "Si -0.250 -2.644 0.748", "F -2.404 1.939 1.755", "Cl 2.738 1.051 1.581", "O 2.763 0.714 -1.507", "O 0.430 1.677 -1.819", "O -1.280 -0.121 -2.425", "H -3.128 0.375 0.102", "H 0.824 1.584 1.072", "H -0.524 -0.574 2.991", "H 0.354 -0.671 -0.360", "H 0.857 -3.562 0.379", "H -1.401 -2.878 -0.151", "H -0.631 -2.891 2.159", "H 3.469 1.247 -1.907", "H 1.104 -0.722 1.087", "H 1.391 1.289 -1.769", "H 2.878 0.814 -0.527", "H 0.170 1.830 -0.858", "H -0.205 0.934 -2.151", "H -0.898 -0.995 -2.604", "H -1.692 -0.191 -1.532"], "the products' complex": ["O -2.367 -1.756 0.003", "Si -1.434 -1.478 -1.287", "O -0.119 -2.418 -1.409", "O -1.059 0.106 -1.378", "N -0.585 1.536 1.012", "Si 0.263 3.121 0.680", "F -2.371 -1.870 -2.538", "Cl 1.541 -0.379 2.324", "O 2.158 -1.227 -0.607", "O -1.230 -1.881 2.402", "O 1.305 0.737 -2.350", "H -1.948 -1.780 0.911", "H 0.758 -2.052 -1.115", "H -0.211 0.374 -1.846", "H 0.055 0.879 1.528", "H -0.658 3.911 -0.157", "H 1.508 2.758 -0.017", "H 0.501 3.732 2.001", "H -0.856 1.036 0.131", "H -1.438 1.640 1.577", "H 2.999 -1.710 -0.642", "H 2.036 -0.963 0.339", "H -1.753 -1.428 3.082", "H -0.352 -1.432 2.416", "H 1.470 0.464 -3.266", "H 1.788 0.082 -1.793"]}, "run_times": ["search by a learned potential (OrbMol-v2) plus a model of solvation (26 atoms): 557 s on 32 vCPUs (AMD EPYC).", "convergence of saddles, with the descents to their ends, by B3LYP-D4 in C-PCM water, in PySCF, 4 runs (26 atoms): 575 to 758 s each on 8 vCPUs (AMD EPYC).", "relaxation of the lowest candidates by B3LYP-D4 in C-PCM water, in PySCF, 3 runs (26 atoms): 336 to 447 s each on 8 vCPUs (AMD EPYC).", "vibrations by B3LYP-D4 in C-PCM water, in PySCF, 5 runs (26 atoms): 759 to 1,107 s each on 16 vCPUs (AMD EPYC, Intel Xeon).", "search by a learned potential (OrbMol-v2) plus a model of solvation, 2 runs (13 atoms): 157 to 255 s each on 16 vCPUs (AMD EPYC, Intel Xeon).", "relaxation of the lowest candidates by B3LYP-D4 in C-PCM water, in PySCF, 5 runs (2 to 13 atoms): 12 to 258 s each on 4 vCPUs (AMD EPYC).", "vibrations by B3LYP-D4 in C-PCM water, in PySCF, 5 runs (2 to 13 atoms): 7 to 272 s each on 4 vCPUs (AMD EPYC).", "search by a learned potential (OrbMol-v2) plus a model of solvation, 3 runs (2 to 8 atoms): 11 to 142 s each on 4 vCPUs (AMD EPYC).", "def2-TZVPD single points in PySCF, in four functionals in SMD water, and in ωB97M-V also in C-PCM and a vacuum, 10 runs (2 to 26 atoms): 11 to 814 s each on 4 vCPUs (AMD EPYC).", "ωB97M-V/def2-QZVPPD single point in SMD water, in PySCF, 5 runs (26 atoms): 222 to 276 s each on 16 vCPUs (AMD EPYC).", "ωB97M-V/def2-QZVPPD single point in SMD water, in PySCF, 2 runs (13 atoms): 93 to 96 s each on 4 vCPUs (AMD EPYC)."]}